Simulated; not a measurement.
{"film": "amorphous In–Ga–Zn oxide (In:Ga:Zn = 3:1:1)", "defect": "two H in an oxygen vacancy", "method": "Plane-wave PAW DFT in VASP 6.6.1, with the potentials In_d, Ga_d_GW, Zn, O and H, at 450 eV, in a periodic amorphous cell of about 72 metal atoms, made self-consistent at the one k-point (¼, ¼, ¼). Each run begins with a rough one in PBEsol, which in a charged cell gives a BRMIX warning, as it starts from neutral atoms. Every run is a single point at a structure that r²SCAN relaxed in our DFT code, in a cell that a learned potential had quenched. A defect's structure is a minimum from a search about one site. It needn't be the lowest there, nor its charge the stable one. The cell has one defect for about 100 O, and a uniform background cancels any charge. Its O are matched to the perfect film's by the least movement, which also names any vacant site, and a distance from the defect is from the nearest of that site and its H. r²SCAN and LAK are meta-GGAs, and HSE06 is a screened hybrid. A shift is a core electron's binding energy, as XPS sees it, less its element's mean in the perfect cell. An initial-state shift has no hole, and is that of the depth of r²SCAN's 1s level, for the metals too. A shift with the hole comes from the cost in total energy of taking an electron from one atom's O 1s, In 3d, Ga 2p or Zn 2p shell and out of the cell, while the valence electrons relax, without spin, and the atoms and the other core electrons are held. That cost less the 1s level's depth is set against its mean over eight O, or two atoms of that metal, drawn at random from the perfect cell, and the difference is added to the initial-state shift. A defect's cell is aligned with the perfect one on the levels of the half of the atoms that lie furthest from the defect. The atoms described are any hydroxyl's O, the nearest metal to any H on metal and, where electrons are trapped, the nearby metal or pair of metals whose spheres gain most s electrons in r²SCAN. Beside an H, those must also match the metals that hold the electrons in our DFT code. If that leaves no O or no metal, the most changed one is added, which is that within 4 Å whose 1s level the defect moves most, up or down. In, Ga and Zn count as bonded to O within 2.65, 2.35 and 2.5 Å, and to H within 2.45, 2.2 and 2.25, and H to O within 1.3.", "film's_making": "The film is modelled by 8 cubic, periodic and stoichiometric cells of 168 atoms, with no surface and no hydrogen of their own. A learned potential cooled each from a melt, at 10 K/ps from 1,900 to 700 K, at no pressure. r²SCAN relaxed the cells to zero pressure, though a cube keeps a shear stress of about 1 GPa, and aged them: it put a vacancy (neutral, and +2) or a proton at each O, or a hydride beside each metal atom, relaxed, undid that and relaxed again, and kept any form that was over 0.04 eV lower with no O–O or metal–metal bond. A wider search can still find lower ones. A sputtered or ALD film isn't made so, and its structure may differ.", "known_errors": "An initial-state shift can have the wrong sign beside a defect: in our first 450 or so defects, r²SCAN's hole added 0.4 to 1.0 eV at a hydroxyl, and took 0.3 to 1.0 eV from a metal with trapped electrons, 0.2 ± 0.1 from a hydride's metal and 0.1 ± 0.2 from an O beside a vacancy. Beside a charged defect that was alone, with no free carriers, the shifts would be roughly 0.2 eV higher for each positive charge and lower for each negative one, which can be 100% of them, and that isn't added. The few drawn atoms leave the zero of the shifts with a hole unsure by about 0.04 eV, or 8% of a shift of 0.5 eV. In five defects' cells, a cutoff of 600 eV or four k-points moved r²SCAN's shifts by at most 0.01 eV, or 2% of their mean size. Between gases, such shifts were within about 5% of those of PySCF with all electrons, though each metal had only two or three gases. No larger cell was tried, and no second code has repeated a film.", "lab_check": "Against hydroxyls' measured O 1s shifts in eight crystalline hydroxides and oxyhydroxides, r²SCAN's were 14% (0.16 eV) off on average, mostly too small, which passes our bar of 25%. LAK's and HSE06's were 12% off. In amorphous InGaZnO₄, ZnGa₂O₄ and ZnAl₂O₄, seven separations of O 1s from a metal's line, less the same in that metal's own oxide, were 92% (0.23 eV) off in r²SCAN, which misses that bar, though the sources themselves scatter by 0.1 to 0.3 eV. The shifts of metal–metal bonds in GaSe and InSe had the right sign and were 33% too small, but are too few for a test. No shift at a vacancy or a hydride was checked.", "series": "XPS shifts: pairs of H in oxygen vacancies in amorphous In–Ga–Zn oxide (In:Ga:Zn = 3:1:1)", "cell": {"name": "cell 4, site 144", "atoms_with_no_defect": "In42 Ga14 Zn14 O98", "side_Å": 13.01, "film's_density_g/cm³": 6.27}, "charge": "0", "hydrogen_is": "two H on metals", "metals_about_the_vacant_site_in_the_perfect_film": "InZn3", "atoms_within_4_Å_of_the_defect_or_described_below,_by_their_numbers_in_this_cell,_xyz_in_Å": "the vacant site: -0.30 0.64 0.26; H 167: 0.00 0.00 0.00; H 168: -2.37 0.87 0.24; Zn 57: -0.77 -0.40 -1.46; In 23: -1.71 0.76 1.86; Ga 47: -3.93 0.43 -0.60; Zn 56: 1.28 0.32 1.32; O 103: -2.74 -0.12 -1.89; O 116: -4.48 2.10 0.20; O 92: 0.09 0.89 2.85; O 125: 2.42 1.12 -0.02; O 117: -0.27 2.94 -1.18; O 154: -1.70 -1.63 1.38; Zn 65: 1.39 2.79 -0.16; O 80: -1.90 2.95 2.02; Zn 64: 2.31 -0.29 -1.53; O 139: 0.74 0.21 -2.70; O 112: -4.81 -0.51 0.73; O 126: 1.78 -1.41 2.02; O 150: -3.41 0.08 3.03; O 102: -1.03 -2.34 -1.88; In 14: -3.69 3.84 1.19; Zn 68: 0.58 2.13 -2.73; O 94: 2.83 -1.91 -0.62; In 9: -0.01 -2.47 2.44; In 6: -3.68 -1.84 2.02; In 8: -5.26 1.10 2.23; O 97: 1.21 3.57 1.63; O 122: -5.43 0.76 -1.82; In 21: -1.73 -3.32 -0.13; O 147: -2.89 4.63 -0.61; O 143: -0.06 -3.88 0.92", "atoms": [{"line": "O 1s of atom 92", "is": "the most changed O within 4 Å", "neighbours_(and_how_many_O_each_metal_has)": "Zn at 2.02 Å (4 O), In at 2.06 Å (4 O), In at 2.22 Å (6 O), Zn at 2.22 Å (5 O)", "from_the_defect_Å": 2.63, "in_the_perfect_film": "In at 2.08 Å (5 O), Zn at 2.10 Å (5 O), Zn at 2.11 Å (5 O), In at 2.13 Å (6 O)", "moved_from_there_Å": 0.2, "initial-state_shift_in_r²SCAN_eV": 0.21, "of_which_the_change_from_the_perfect_film_eV": 0.41, "shift_with_the_hole_eV": {"r²SCAN": -0.01, "LAK": -0.03, "HSE06": -0.01}}, {"line": "Zn 2p of atom 57", "is": "the nearest metal to an H on metal", "neighbours": "O at 2.00, 2.03 and 2.04 Å; H at 1.70 Å; nearest metal Zn at 3.08 Å", "from_the_defect_Å": 1.7, "in_the_perfect_film": "O at 1.96, 2.03, 2.03 and 2.04 Å; nearest metal Zn at 3.12 Å", "moved_from_there_Å": 0.15, "initial-state_shift_in_r²SCAN_eV": 0.61, "of_which_the_change_from_the_perfect_film_eV": 0.51, "shift_with_the_hole_eV": {"r²SCAN": 0.27, "LAK": 0.27, "HSE06": 0.28}}, {"line": "In 3d of atom 23", "is": "the nearest metal to an H on metal", "neighbours": "O at 2.06, 2.17, 2.20 and 2.44 Å; H at 1.75 Å; nearest metal Zn at 3.07 Å", "from_the_defect_Å": 1.75, "in_the_perfect_film": "O at 2.08, 2.08, 2.17, 2.18 and 2.36 Å; nearest metal Zn at 3.01 Å", "moved_from_there_Å": 0.16, "initial-state_shift_in_r²SCAN_eV": 0.53, "of_which_the_change_from_the_perfect_film_eV": 0.1, "shift_with_the_hole_eV": {"r²SCAN": 0.25, "LAK": 0.27, "HSE06": 0.25}}], "other_atoms_within_4_Å": {"columns": "the atom (and its neighbours), its distance from the defect in Å, its initial-state shift in r²SCAN, and the change in that from the perfect film, in eV", "rows": ["Ga 47 (4 O and 1 H, was 4 O) 1.83 0.01 -0.12", "Zn 56 (4 O and 1 H, was 5 O) 1.87 0.51 0.47", "O 103 (InGaZn) 2.38 0.07 -0.15", "O 116 (In2Ga2) 2.44 0.36 -0.27", "O 125 (InZn3) 2.67 0.02 0.20", "O 117 (GaZn2) 2.71 0.04 0.26", "O 154 (In4) 2.73 0.22 -0.14", "Zn 65 (4 O) 2.78 0.27 0.13", "O 80 (In4) 2.78 0.00 -0.17", "Zn 64 (4 O) 2.78 0.01 0.03", "O 139 (Zn4) 2.81 0.50 0.13", "O 112 (In2Ga) 2.84 -0.31 -0.26", "O 126 (In2GaZn) 3.04 0.36 -0.03", "O 150 (In3Zn) 3.08 0.34 -0.17", "O 102 (In3Zn) 3.17 -0.08 -0.05", "In 14 (6 O) 3.38 0.11 -0.11", "Zn 68 (4 O) 3.46 0.38 0.48", "O 94 (Ga2Zn) 3.47 -0.31 -0.09", "In 9 (5 O) 3.48 0.11 -0.05", "In 6 (5 O) 3.50 0.28 -0.09", "In 8 (6 O) 3.51 -0.15 -0.12", "O 97 (In2Zn2) 3.57 0.08 0.06", "O 122 (In2Ga2, was In2Ga) 3.69 0.56 -0.07", "In 21 (6 O) 3.75 -0.34 -0.10", "O 147 (In2Ga) 3.89 -0.16 -0.01", "O 143 (In3) 3.99 -0.49 -0.07"]}, "initial-state_shifts_in_r²SCAN_of_the_cell's_97_O": {"mean_change_from_the_perfect_film_of_the_17_within_4_Å_eV": -0.03, "greatest_eV": {"here": 0.76, "at_the_same_sites_in_the_perfect_film": 0.81}, "number_over_+0.8_eV": {"here": 0, "at_the_same_sites_in_the_perfect_film": 1}}, "mean_seconds_for_one_hole_on_16_vCPUs,_with_the_last_two_starting_from_r²SCAN's_orbitals": {"the start in PBEsol": 268, "r²SCAN": 444, "LAK": 696, "HSE06": 2659}, "run_times": ["r²SCAN ground state, with core levels and field gradients, in VASP, 2 runs (168 to 169 atoms): 729 to 842 s each on 16 vCPUs (AMD EPYC, Intel Xeon).", "single points with a core hole in r²SCAN, then LAK, then HSE06, in VASP, 3 runs (169 atoms): 3,239 to 4,718 s each on 16 vCPUs (AMD EPYC, Intel Xeon).", "LAK ground state, with core levels and field gradients, in VASP (169 atoms): 697 s on 16 vCPUs (Intel Xeon).", "HSE06 ground state, with core levels and field gradients, in VASP (169 atoms): 3,499 s on 16 vCPUs (Intel Xeon)."]}